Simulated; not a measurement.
{"material": "amorphous Ta₀.₇Mg₀.₃O₂.₀₅ on monolayer WSe₂", "family": "amorphous insulators on monolayer channels", "design": {"channel": "WSe2", "host": "Ta", "guest": "Mg", "share": 0.3, "nitrogen": 0}, "what": "one periodic stack of amorphous Ta₀.₇Mg₀.₃O₂.₀₅ and monolayer WSe₂, with two interfaces", "formula": "Mg12Ta28W12H8O86Se24", "method": "A stack is periodic, with one perfect trigonal prismatic sheet of 12 formula units between the two faces of a film of the insulator. The film was melted and quenched alone by the learned potential PET-MAD, with every mass set to 25 u, and four hydrogens on each face, which extra anions balance (two H₂O in an oxide). Restraints kept it within 21 Å, the anions apart, and each hydrogen on an anion near its face. That potential, with D3's dispersion, laid the sheet on the film and set the stack's height. Then r²SCAN+rVV10 relaxed its atoms for up to about eight steps at Γ, and r²SCAN at one other k-point lined up the sheet and the film's middle by the potentials at their atoms. The insulator's edges are medians over 6 cells of the glass alone, which PET-MAD quenched and r²SCAN relaxed. They are from PBE0 with 1/ε∞ of exact exchange, in one snapshot of PET-MAD's zero-point and 300 K vibrations. The sheet is cut from the 2H crystal, as r²SCAN+rVV10 relaxes that. Its edges are the free sheet's in HSE06, each moved as spin–orbit coupling moves r²SCAN's. The code is our DFT code, but for the crystal, the spin–orbit shifts and the glass's ε∞, which are VASP's.", "check_against_measurements": {"summary": "This method failed its check, against 20 barriers for holes by photoemission on MoS₂ and WS₂ of one or more layers. A change of insulator was 1.31 eV off (root mean square), where 0.5 was allowed and predicting no change gives 1.28. The values were 1.0 eV off, and the worst, one each of TiO₂ and ZnO, 2.5 eV. Three changes of channel on silica were 0.95 eV off, against 0.57. Six conduction edges by internal photoemission were from 0.4 eV too low to 1.4 eV too high. These figures are from before hydrogen was tethered to the anions in the melt. The channel's gap, which the barrier for electrons subtracts, is unchecked, as are the density, the permittivity and the bonds.", "properties": {}}, "caveats": ["The barriers rest on the dipoles of the film's faces, which the potential and the assumed amount of hydrogen set, and the standard errors leave that out. The potential feels no long-range field, and nothing keeps a film unpolarised. So a stack's barriers are for the film's middle, between faces whose own can differ by 2 eV. An insulator that is grown on a sheet may meet it quite differently, and its screening of the sheet's gap isn't included.", "A stack has a gap if r²SCAN gives it over 0.3 eV at its one k-point. The others are averaged in, and the mean is unsound if they are the majority.", "By our own rule, a cell is partly crystallised if its cations' strongest Bragg peak is over half a perfect crystal's. Glassy ones have 0.15 to 0.4 of it, and some lie between.", "The hybrid's gaps of these glasses can miss those of real films by about 2 eV either way. Silica's is 9.9 eV against a measured 8.9 (Afanas'ev and Stesmans, 2000).", "The quick quench leaves defects in some films, such as molecules of water, or silicon with under four anions."], "this_stack": {"electron_barrier_ev": 0.476, "hole_barrier_ev": 3.728, "r2scan_gap_at_one_k_point_ev": 1.84}, "mean_of_all_stacks": {"electron_barrier_ev": 0.788, "hole_barrier_ev": 3.415, "percent_with_a_gap": 100.0}, "partly_crystallised": false, "strongest_bragg_peak_of_the_cations": 0.264, "closest_pair_across_without_hydrogen": {"atoms": "Se–O", "angstrom": 3.02}, "hydrogens_on_no_anion": 0, "oxygens_with_two_or_more_hydrogens": 2, "quench_ps": 14.4, "structure_from_learned_potential": {"lattice_angstrom": [[11.424, 0.0, 0.0], [-5.712, 9.894, 0.0], [0.0, 0.0, 26.215]], "sites_fractional": [["W", 0.1732, 0.6789, 0.067], ["Se", 0.839, 0.346, 0.0038], ["Se", 0.8393, 0.3457, 0.1307], ["W", 0.339, 0.0127, 0.0672], ["Se", 0.0053, 0.6775, 0.0044], ["Se", 0.006, 0.6796, 0.1303], ["W", 0.1709, 0.1782, 0.066], ["Se", 0.84, 0.8463, 0.0028], ["Se", 0.8388, 0.8458, 0.1297], ["W", 0.3395, 0.5151, 0.0654], ["Se", 0.005, 0.1794, 0.0027], ["Se", 0.0056, 0.1791, 0.1298], ["W", 0.5061, 0.846, 0.0665], ["Se", 0.1715, 0.5129, 0.0026], ["Se", 0.1734, 0.5125, 0.1298], ["W", 0.5071, 0.3465, 0.0662], ["Se", 0.1733, 0.0127, 0.0036], ["Se", 0.1721, 0.0134, 0.1302], ["W", 0.6723, 0.6794, 0.0661], ["Se", 0.3393, 0.3462, 0.0027], ["Se", 0.3384, 0.3474, 0.1274], ["W", 0.8389, 0.0126, 0.0663], ["Se", 0.5071, 0.6811, 0.0022], ["Se", 0.5056, 0.6789, 0.1295], ["W", 0.6728, 0.1793, 0.0671], ["Se", 0.339, 0.8462, 0.0035], ["Se", 0.3397, 0.846, 0.1302], ["W", 0.8384, 0.5117, 0.0673], ["Se", 0.506, 0.178, 0.0039], ["Se", 0.506, 0.1805, 0.1304], ["W", 0.0062, 0.8466, 0.0667], ["Se", 0.6738, 0.5127, 0.0031], ["Se", 0.6714, 0.5126, 0.1301], ["W", 0.006, 0.3461, 0.0666], ["Se", 0.6726, 0.0132, 0.0032], ["Se", 0.6727, 0.0124, 0.1301], ["Ta", 0.2506, 0.4534, 0.6342], ["Ta", 0.7737, 0.856, 0.698], ["Ta", 0.6479, 0.5078, 0.8472], ["Ta", 0.1965, 0.0805, 0.7623], ["O", 0.1515, 0.9496, 0.4994], ["O", 0.9985, 0.526, 0.529], ["O", 0.4075, 0.6463, 0.7688], ["O", 0.1286, 0.6664, 0.3465], ["Ta", 0.9738, 0.4076, 0.7257], ["Mg", 0.5209, 0.6618, 0.8284], ["Mg", 0.1971, 0.1486, 0.6403], ["O", 0.6994, 0.9821, 0.443], ["O", 0.787, 0.4649, 0.8746], ["Ta", 0.9561, 0.8719, 0.8526], ["O", 0.9397, 0.5041, 0.4128], ["O", 0.6702, 0.746, 0.3945], ["O", 0.5563, 0.1775, 0.5325], ["Ta", 0.0243, 0.7287, 0.6897], ["Ta", 0.7095, 0.3967, 0.6495], ["O", 0.678, 0.3896, 0.2631], ["O", 0.9347, 0.4909, 0.2752], ["O", 0.7491, 0.4304, 0.5045], ["O", 0.8929, 0.7811, 0.701], ["Ta", 0.0501, 0.1581, 0.5424], ["O", 0.4528, 0.929, 0.4924], ["O", 0.5448, 0.5578, 0.8851], ["O", 0.4094, 0.7269, 0.3214], ["O", 0.5565, 0.7733, 0.5852], ["O", 0.0353, 0.3322, 0.7698], ["O", 0.6611, 0.416, 0.3948], ["Ta", 0.5667, 0.3524, 0.5281], ["O", 0.7997, 0.7031, 0.8469], ["O", 0.8582, 0.566, 0.6495], ["O", 0.8174, 0.9453, 0.6381], ["O", 0.1917, 0.1947, 0.8093], ["Ta", 0.2074, 0.3601, 0.4165], ["O", 0.2241, 0.2038, 0.391], ["Ta", 0.9927, 0.6907, 0.3988], ["O", 0.1082, 0.3746, 0.3668], ["O", 0.3724, 0.4997, 0.4049], ["O", 0.9461, 0.7606, 0.5613], ["O", 0.8233, 0.1503, 0.8274], ["O", 0.8659, 0.7036, 0.4436], ["O", 0.271, 0.0273, 0.6273], ["Mg", 0.7112, 0.6, 0.3734], ["O", 0.3408, 0.9519, 0.2985], ["O", 0.3704, 0.8731, 0.4032], ["O", 0.6183, 0.4067, 0.7093], ["O", 0.1492, 0.1982, 0.4808], ["Ta", 0.3105, 0.8046, 0.3395], ["O", 0.5606, 0.5291, 0.3239], ["O", 0.5502, 0.1654, 0.6735], ["Ta", 0.868, 0.3492, 0.5365], ["O", 0.6082, 0.8575, 0.8324], ["O", 0.3397, 0.4149, 0.6832], ["O", 0.2379, 0.8134, 0.541], ["O", 0.8154, 0.2902, 0.3527], ["O", 0.1447, 0.4301, 0.4728], ["Mg", 0.7407, 0.9218, 0.5684], ["O", 0.3322, 0.0727, 0.4397], ["O", 0.1597, 0.7021, 0.4554], ["O", 0.9742, 0.2723, 0.5534], ["O", 0.5679, 0.367, 0.6034], ["O", 0.9516, 0.0232, 0.8676], ["O", 0.057, 0.8493, 0.9052], ["O", 0.6831, 0.1917, 0.8994], ["Ta", 0.1905, 0.5902, 0.5065], ["Ta", 0.7041, 0.9976, 0.7903], ["Ta", 0.4528, 0.7527, 0.7134], ["O", 0.3935, 0.4973, 0.5823], ["O", 0.0699, 0.9129, 0.7965], ["O", 0.7889, 0.3125, 0.6966], ["O", 0.1236, 0.1124, 0.707], ["Mg", 0.4905, 0.6369, 0.3558], ["Ta", 0.1493, 0.0511, 0.4332], ["O", 0.6007, 0.6945, 0.6924], ["Mg", 0.5904, 0.106, 0.5999], ["O", 0.1309, 0.8829, 0.4028], ["O", 0.5914, 0.5584, 0.7879], ["O", 0.6932, 0.0614, 0.5495], ["Ta", 0.7656, 0.3358, 0.4099], ["O", 0.8915, 0.6731, 0.3438], ["O", 0.84, 0.9577, 0.7615], ["Ta", 0.8263, 0.3239, 0.8573], ["O", 0.81, 0.3574, 0.7842], ["Mg", 0.469, 0.2471, 0.4092], ["O", 0.7663, 0.3064, 0.5975], ["Mg", 0.3055, 0.756, 0.6045], ["O", 0.894, 0.0149, 0.5187], ["Mg", 0.0278, 0.2178, 0.8322], ["Mg", 0.8124, 0.6361, 0.5131], ["O", 0.5748, 0.3247, 0.8075], ["Ta", 0.5104, 0.6381, 0.54], ["O", 0.2121, 0.5679, 0.5763], ["Ta", 0.1204, 0.8827, 0.5716], ["Mg", 0.0021, 0.4519, 0.3404], ["O", 0.0782, 0.4189, 0.6684], ["O", 0.4527, 0.217, 0.3352], ["O", 0.6194, 0.5498, 0.5332], ["Ta", 0.628, 0.0737, 0.484], ["O", 0.4989, 0.3165, 0.8957], ["O", 0.5949, 0.1711, 0.4299], ["O", 0.6033, 0.0918, 0.7749], ["O", 0.8176, 0.2555, 0.4723], ["O", 0.1647, 0.2759, 0.6023], ["O", 0.4408, 0.9353, 0.6288], ["O", 0.4483, 0.3231, 0.4774], ["O", 0.0842, 0.0338, 0.5817], ["O", 0.1714, 0.895, 0.7121], ["O", 0.6956, 0.7793, 0.5049], ["O", 0.376, 0.8636, 0.7242], ["O", 0.9597, 0.977, 0.4215], ["O", 0.0313, 0.5989, 0.7327], ["Mg", 0.5149, 0.5042, 0.7201], ["O", 0.6334, 0.9171, 0.7186], ["Ta", 0.7748, 0.8698, 0.4442], ["Ta", 0.5258, 0.3646, 0.2922], ["O", 0.3887, 0.3172, 0.2423], ["O", 0.9924, 0.3627, 0.8772], ["Ta", 0.2853, 0.8952, 0.4663], ["O", 0.3372, 0.6503, 0.6595], ["O", 0.3823, 0.6534, 0.4967], ["O", 0.3819, 0.1284, 0.7423], ["O", 0.123, 0.7583, 0.6283], ["Ta", 0.3724, 0.0013, 0.6812], ["Ta", 0.6202, 0.2555, 0.7519], ["H", 0.3964, 0.3439, 0.207], ["H", 0.9558, 0.5838, 0.2769], ["H", 0.3784, 0.048, 0.3084], ["H", 0.8327, 0.4404, 0.27], ["H", 0.45, 0.3506, 0.9151], ["H", 0.0463, 0.7625, 0.9139], ["H", 0.6175, 0.2155, 0.9108], ["H", 0.4377, 0.2569, 0.8697]]}, "structure_after_r2scan": {"lattice_angstrom": [[11.424, 0.0, 0.0], [-5.712, 9.894, 0.0], [0.0, 0.0, 26.215]], "sites_fractional": [["W", 0.1822, 0.6856, 0.0686], ["Se", 0.8484, 0.3527, 0.0049], ["Se", 0.8491, 0.3526, 0.1324], ["W", 0.3479, 0.0193, 0.069], ["Se", 0.0147, 0.6845, 0.0056], ["Se", 0.0151, 0.6862, 0.1321], ["W", 0.1797, 0.1845, 0.0678], ["Se", 0.849, 0.8528, 0.004], ["Se", 0.8478, 0.8522, 0.1314], ["W", 0.3486, 0.5226, 0.0671], ["Se", 0.0142, 0.186, 0.0038], ["Se", 0.0145, 0.1857, 0.1317], ["W", 0.516, 0.8534, 0.0682], ["Se", 0.1808, 0.5201, 0.0038], ["Se", 0.1824, 0.5194, 0.1319], ["W", 0.5171, 0.3533, 0.0677], ["Se", 0.1828, 0.02, 0.0048], ["Se", 0.1811, 0.0199, 0.1324], ["W", 0.6815, 0.6854, 0.0675], ["Se", 0.3479, 0.353, 0.0045], ["Se", 0.3482, 0.3545, 0.1289], ["W", 0.848, 0.0193, 0.0678], ["Se", 0.5162, 0.6882, 0.0036], ["Se", 0.5155, 0.6862, 0.1315], ["W", 0.6824, 0.1855, 0.0687], ["Se", 0.3483, 0.8532, 0.0049], ["Se", 0.3489, 0.8526, 0.1323], ["W", 0.8475, 0.5185, 0.0687], ["Se", 0.515, 0.184, 0.0055], ["Se", 0.5157, 0.187, 0.1324], ["W", 0.0157, 0.8534, 0.0682], ["Se", 0.6832, 0.5194, 0.0039], ["Se", 0.681, 0.5195, 0.132], ["W", 0.0158, 0.3531, 0.0681], ["Se", 0.6819, 0.0197, 0.0042], ["Se", 0.6823, 0.019, 0.1322], ["Ta", 0.2461, 0.4516, 0.6345], ["Ta", 0.775, 0.8616, 0.6962], ["Ta", 0.6522, 0.5154, 0.8481], ["Ta", 0.1909, 0.0782, 0.761], ["O", 0.1491, 0.946, 0.4984], ["O", 0.9931, 0.5194, 0.5287], ["O", 0.4107, 0.6419, 0.7653], ["O", 0.1238, 0.6626, 0.3461], ["Ta", 0.9686, 0.4081, 0.7256], ["Mg", 0.5206, 0.6644, 0.827], ["Mg", 0.193, 0.1448, 0.6392], ["O", 0.6952, 0.9739, 0.4423], ["O", 0.7913, 0.469, 0.8734], ["Ta", 0.9622, 0.877, 0.8558], ["O", 0.9353, 0.4992, 0.412], ["O", 0.6658, 0.7386, 0.3929], ["O", 0.5613, 0.178, 0.5309], ["Ta", 0.02, 0.7269, 0.6891], ["Ta", 0.7016, 0.3912, 0.6494], ["O", 0.6689, 0.3818, 0.2633], ["O", 0.9261, 0.4837, 0.2739], ["O", 0.7467, 0.4297, 0.5042], ["O", 0.8913, 0.7828, 0.6992], ["Ta", 0.0493, 0.1589, 0.541], ["O", 0.4486, 0.9289, 0.4919], ["O", 0.5432, 0.5615, 0.8835], ["O", 0.4038, 0.72, 0.3205], ["O", 0.5589, 0.7732, 0.5841], ["O", 0.0324, 0.337, 0.7702], ["O", 0.658, 0.4099, 0.3935], ["Ta", 0.564, 0.3493, 0.5278], ["O", 0.8051, 0.7086, 0.8512], ["O", 0.8509, 0.5609, 0.6501], ["O", 0.8208, 0.9506, 0.6362], ["O", 0.1871, 0.1954, 0.8066], ["Ta", 0.2049, 0.3567, 0.4159], ["O", 0.2169, 0.1992, 0.3889], ["Ta", 0.9884, 0.6863, 0.3979], ["O", 0.1102, 0.3782, 0.3664], ["O", 0.3721, 0.4956, 0.4068], ["O", 0.9417, 0.7616, 0.5616], ["O", 0.8203, 0.1524, 0.8263], ["O", 0.8649, 0.7024, 0.4438], ["O", 0.2662, 0.0211, 0.6263], ["Mg", 0.7051, 0.5916, 0.3702], ["O", 0.3388, 0.9469, 0.2974], ["O", 0.3633, 0.8649, 0.4025], ["O", 0.6102, 0.4027, 0.7091], ["O", 0.1479, 0.1947, 0.4793], ["Ta", 0.3065, 0.7992, 0.3382], ["O", 0.5513, 0.52, 0.3233], ["O", 0.5454, 0.1631, 0.6725], ["Ta", 0.8601, 0.3437, 0.5365], ["O", 0.6047, 0.8596, 0.8289], ["O", 0.3382, 0.4168, 0.6832], ["O", 0.2318, 0.8083, 0.54], ["O", 0.8153, 0.285, 0.3515], ["O", 0.1424, 0.4251, 0.473], ["Mg", 0.7425, 0.9205, 0.5669], ["O", 0.3287, 0.069, 0.4385], ["O", 0.1536, 0.6961, 0.4552], ["O", 0.968, 0.2683, 0.5527], ["O", 0.5597, 0.3596, 0.6029], ["O", 0.9516, 0.0261, 0.8674], ["O", 0.0738, 0.8659, 0.9064], ["O", 0.6839, 0.195, 0.9001], ["Ta", 0.1847, 0.5849, 0.5063], ["Ta", 0.7028, 0.0018, 0.7882], ["Ta", 0.454, 0.753, 0.7112], ["O", 0.3898, 0.498, 0.5823], ["O", 0.0663, 0.9129, 0.7968], ["O", 0.7833, 0.3107, 0.697], ["O", 0.116, 0.1061, 0.7052], ["Mg", 0.4836, 0.629, 0.3549], ["Ta", 0.147, 0.048, 0.4316], ["O", 0.6024, 0.6977, 0.6905], ["Mg", 0.5878, 0.1011, 0.5994], ["O", 0.1286, 0.878, 0.4023], ["O", 0.6035, 0.5677, 0.7874], ["O", 0.6906, 0.057, 0.5484], ["Ta", 0.7632, 0.33, 0.4082], ["O", 0.8877, 0.6714, 0.3433], ["O", 0.8412, 0.967, 0.7584], ["Ta", 0.8271, 0.3259, 0.8582], ["O", 0.8069, 0.3586, 0.7843], ["Mg", 0.4686, 0.2412, 0.4087], ["O", 0.7618, 0.3013, 0.5985], ["Mg", 0.2973, 0.7521, 0.6042], ["O", 0.8948, 0.0146, 0.5174], ["Mg", 0.0248, 0.2182, 0.8326], ["Mg", 0.8071, 0.6361, 0.5133], ["O", 0.5736, 0.3276, 0.8087], ["Ta", 0.5077, 0.636, 0.5398], ["O", 0.205, 0.5636, 0.5763], ["Ta", 0.1179, 0.8809, 0.5707], ["Mg", 0.0004, 0.4506, 0.3384], ["O", 0.0744, 0.4183, 0.6685], ["O", 0.4462, 0.2083, 0.3354], ["O", 0.6142, 0.5449, 0.5331], ["Ta", 0.6262, 0.0684, 0.4827], ["O", 0.513, 0.3291, 0.8993], ["O", 0.5927, 0.1644, 0.4282], ["O", 0.5982, 0.0918, 0.7735], ["O", 0.8134, 0.2515, 0.4715], ["O", 0.1613, 0.2747, 0.602], ["O", 0.4368, 0.9307, 0.6286], ["O", 0.4449, 0.3169, 0.477], ["O", 0.0861, 0.0354, 0.5794], ["O", 0.1684, 0.8923, 0.7116], ["O", 0.6969, 0.7745, 0.5038], ["O", 0.3744, 0.8612, 0.7244], ["O", 0.9562, 0.9715, 0.4207], ["O", 0.0286, 0.5991, 0.7328], ["Mg", 0.5141, 0.5088, 0.7212], ["O", 0.6326, 0.9204, 0.7158], ["Ta", 0.7721, 0.8616, 0.4423], ["Ta", 0.5157, 0.3547, 0.2917], ["O", 0.3732, 0.3067, 0.245], ["O", 0.9926, 0.3619, 0.8775], ["Ta", 0.2798, 0.8898, 0.4651], ["O", 0.3354, 0.65, 0.6581], ["O", 0.378, 0.6526, 0.4976], ["O", 0.3766, 0.1257, 0.7418], ["O", 0.1175, 0.7544, 0.6277], ["Ta", 0.3694, 0.9982, 0.6816], ["Ta", 0.6186, 0.2588, 0.7533], ["H", 0.3702, 0.3284, 0.2096], ["H", 0.9487, 0.5769, 0.2716], ["H", 0.3739, 0.0418, 0.3084], ["H", 0.8239, 0.4325, 0.2688], ["H", 0.4552, 0.3545, 0.9177], ["H", 0.0622, 0.7821, 0.92], ["H", 0.6228, 0.2211, 0.9148], ["H", 0.4563, 0.2589, 0.8753]]}, "definitions": "The barrier for holes is the channel's valence edge less the insulator's, and that for electrons is the insulator's conduction edge less the channel's. By our own rule, the glass's valence edge passes over one filled level for every 20 anions, which in oxides usually puts it 0.2 to 0.7 eV under the highest, and with nitrogen can put it further. Its conduction edge passes over up to as many empty levels that are spread over fewer than ten atoms.", "run_times": ["r²SCAN and HSE06 on the channel in our DFT code, 2 runs (3 to 12 atoms): 24 to 45 s each on 16 vCPUs (AMD EPYC, Intel Xeon).", "melt, quench and vibrations of the glass with PET-MAD, 6 runs (104 atoms): 2,149 to 2,491 s each on 4 vCPUs (AMD EPYC).", "r²SCAN relaxation of the glass in our DFT code, 6 runs (104 atoms): 191 to 600 s each on 16 vCPUs (AMD EPYC, Intel Xeon).", "levels of the glass in our DFT code, once with HSE06 and twice with dielectric-dependent PBE0, 6 runs (104 atoms): 211 to 455 s each on 16 vCPUs (AMD EPYC, Intel Xeon).", "melt and quench of the film with PET-MAD, 16 runs (134 atoms): 938 to 2,247 s each on 4 vCPUs (AMD EPYC, Intel Xeon).", "relaxation of the sheet on the film with PET-MAD and D3, 16 runs (170 atoms): 313 to 1,190 s each on 4 vCPUs (AMD EPYC, Intel Xeon).", "r²SCAN+rVV10 relaxation of the stack in our DFT code, 16 runs (170 atoms): 83 to 154 s each on 16 vCPUs (AMD EPYC)."]}